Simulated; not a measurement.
{"formula": "Nb3CrB7", "space_group": "Cmcm", "property": "surface energy and work function", "of": {"face": "(1 1 3)", "termination": "B, with NbCrB4 at 0.23 Å beneath it as cut"}, "method": {"name": "r²SCAN on a slab", "program": "dft", "known_error": "In our r²SCAN tests on four faces of Fe and Ni, work functions were 0.25 to 1.0 eV too low, and Fe's mean surface energy matched measurement; other magnets' are untested."}, "notes": ["The slab was started in the crystal's magnetic order, and no other was tried at the face.", "The surface stress is rough: in our test on one face of a metal, it went from 0.8 to 1.9 N/m with the mesh and the thickness.", "The moments are sizes, for each element's outermost atoms, however deep those lie. Each is within a sphere whose radius is about 0.4 of its atom's shortest bond, so a change in that bond at the face changes the value by that alone.", "The cut breaks 33.8 Nb–B (2.39 to 2.54 Å), 18.0 Nb–Nb (3.15 to 3.50 Å), 10.6 Cr–B (2.16 to 2.27 Å), 7.4 B–B (1.71 to 1.81 Å) and 6.3 Nb–Cr (2.82 to 2.83 Å) bonds per nm², for the two new faces together.", "The slab is bare and stoichiometric. A learned potential (PET-OMat) chose its cut and starting positions, from which r²SCAN relaxed it. A reconstruction may have been missed, and no other thickness was tried.", "The remaining notes are on the crystal's structure and ground state.", "r²SCAN puts the magnetic metals Cr, Fe and Co too low in energy beside many of their compounds, so one that has been made can seem unstable, most of all where that element is among its competing phases.", "r²SCAN can give a metal moments that are too large, or that the real one lacks, and can choose the wrong order."], "structure": {"cell": {"a": 3.175, "b": 14.369, "c": 8.883}, "sites": [["Nb", "4c", 0, 0.2481, 0.25], ["Nb", "8f", 0, 0.1071, 0.5528], ["Cr", "4c", 0, 0.0474, 0.25], ["B", "4c", 0, 0.4345, 0.25], ["B", "8f", 0, 0.2724, 0.5331], ["B", "8f", 0, 0.3668, 0.6512], ["B", "8f", 0, 0.4852, 0.593]], "relaxed_in": "r²SCAN", "starting_structure": "a calculated one from the Alexandria database", "slab": {"atoms": 110, "thickness_A": 10.7, "surface_cell": {"a": 7.36, "b": 13.02, "gamma": 80.9}}}, "values": {"surface_energy_J_per_m2": 2.35, "work_function_eV": 4.43, "tensile_surface_stress_averaged_over_directions_N_per_m": 3.7, "outer_atoms_move_out_from_slab_middle_A": {"B": -0.04}, "moment_within_spheres_of_topmost_atoms_μB": {"Cr": 1.78}, "their_moment_within_spheres_in_the_crystal_μB": {"Cr": 1.08}}, "ground_state": {"method": "r²SCAN", "program": "dft", "energy_above_hull_meV_per_atom": 1, "magnetic_order": "ferromagnetic"}, "run_times": {"this_property": ["The learned potential PET-OMat, first guess at the structure, which DFT may not use (22 atoms): 8 s on 4 vCPUs (AMD EPYC).", "The learned potential PET-OMat, screening and relaxations of candidate slabs, 5 runs: from 12 s (at most 96 atoms) to 3.0 min (at most 96 atoms, 9 faces) on 16 vCPUs, summing to 10 min.", "r²SCAN relaxation in a fixed cell, 3 runs (spin-polarised, cell with vacuum): from 51 s (44 atoms, 60 k-points, 5 steps) to 6.9 min (110 atoms, 15 k-points, 6 steps) on 16 vCPUs, summing to 12 min.", "r²SCAN single point, 6 runs (spin-polarised): from 68 s (44 atoms, 126 k-points, cell with vacuum) to 6.3 min (110 atoms, 40 k-points, cell with vacuum) on 16 vCPUs, summing to 20 min.", "Together these used 11 vCPU-hours.", "These runs were for 3 cuts of its faces together."]}}